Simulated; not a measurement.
{"formula": "K3SeF7", "space_group": "P4/mbm", "property": "relaxed structure and formation energy", "method": {"name": "r²SCAN", "program": "dft", "known_error": "On oxides and halides in our tests, it missed measured formation enthalpies by 0.07 eV per atom and volumes by 1% on average. Its competing phases and elements may have used any of our builds. Put on one zero, their energies agreed within 0.13 meV per atom in nine of ten, but about one magnetic run in fifty ended in another state."}, "notes": ["A learned potential took the relaxation's first steps, and DFT finished it. No distortion of lower symmetry was looked for, except any that an order of spins or orbitals brings, so the crystal may be unstable against one.", "The hull is built from a list of measured and predicted phases of these elements, in the same method. Most of those were relaxed by a learned potential and then loosely by DFT, which in a few left the potential's cell as it was.", "A label such as K1 counts that element's sites, in the structure's order.", "The formation energy is relative to bcc K, trigonal Se and F₂ molecules.", "Our list of phases has no other structure of this formula, so none was compared.", "The gap of a halide in r²SCAN is typically 25 to 35% too narrow, by our tests."], "structure": {"cell": {"a": 7.893, "c": 5.766}, "sites": [["K", "2a", 0, 0, 0], ["K", "4h", 0.1876, 0.6876, 0.5], ["Se", "2d", 0, 0.5, 0], ["F", "2b", 0, 0, 0.5], ["F", "4g", 0.1735, 0.6735, 0], ["F", "8k", 0.3823, 0.8823, 0.2469]], "relaxed_in": "r²SCAN", "before_relaxation": {"source": "a calculated one from the Alexandria database", "space_group": "P4/mbm", "cell": {"a": 8.091, "c": 5.868}, "sites": [["K", "2a", 0, 0, 0], ["K", "4h", 0.1903, 0.6903, 0.5], ["Se", "2d", 0, 0.5, 0], ["F", "2b", 0, 0, 0.5], ["F", "4g", 0.1714, 0.6714, 0], ["F", "8k", 0.3833, 0.8833, 0.2446]]}}, "values": {"formation_energy_eV_per_atom": -2.459, "energy_above_hull_meV_per_atom": 35, "cohesive_energy_eV_per_atom": 3.48, "band_gap_eV": 4.58, "gap_is_direct": false, "least_direct_gap_eV": 4.77, "density_g_per_cm3": 3.04, "volume_Å3_per_atom": 16.33, "magnetic_order": "none", "dimensions_of_bonding": 3, "is_polar": false, "nearest_neighbours_Å": {"Se–F": 1.94, "K–F": 2.62}, "neighbours": {"K1": "6 F (2 at 2.88 and 4 at 2.92 Å) [KF₆ octahedron; 8 more F at 3.46 Å]", "K2": "10 F at 2.62 to 2.89 Å", "Se": "6 F at 1.94 Å [SeF₆ octahedron, angles 85 to 95°]", "F1": "6 K at 2.88 Å", "F2": "1 Se at 1.94 Å and 4 K (2 at 2.89 and 2 at 2.92 Å)", "F3": "1 Se at 1.94 Å and 3 K (1 at 2.62 and 2 at 2.87 Å)"}, "lowest_mixture_of_other_formulas": [{"formula": "KSeF5", "space_group": "Pnma", "share_of_atoms": 0.636, "formation_energy_eV_per_atom": -2.245, "structure_is_by_analogy": true}, {"formula": "KF", "space_group": "Fm-3m", "share_of_atoms": 0.364, "formation_energy_eV_per_atom": -2.929, "structure_is_from": "the Materials Project"}], "energy_above_that_mixture_meV_per_atom": 35}, "notes_on_the_results": {"notes": ["The relaxed crystal is itself among the listed phases, one from Alexandria.", "No moments survive from a start with parallel spins.", "The band gap is indirect, from Z to M. The least direct gap lies at M."]}, "run_times": {"relaxation_and_ground_state": ["The learned potential PET-MAD, first guess at the structure, which DFT may not use (22 atoms): 9 s on 4 vCPUs (AMD EPYC).", "r²SCAN single point, 2 runs (22 atoms): 19 s (175 k-points) and 20 s (24 k-points, spin-polarised) on 4 vCPUs (Intel Xeon).", "r²SCAN relaxation (22 atoms, 24 k-points, 5 steps): 17 s on 4 vCPUs (Intel Xeon).", "r²SCAN single point with band energies (22 atoms, 24 k-points, bands at 40 k-points): 12 s on 16 vCPUs (Intel Xeon).", "r²SCAN single point with band energies (22 atoms, 24 k-points, bands at 6 k-points): 11 s on 4 vCPUs (Intel Xeon).", "Together these used 8.3 vCPU-minutes."]}}